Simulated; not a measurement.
{"formula": "Bi7Nb3O18", "space_group": "P1", "property": "point defect", "of": {"defect": "O vacancy", "site": ["O", "1a", 0.3125, 0.4678, 0.9316]}, "method": {"name": "DD-RSH-CAM supercell at one k-point, with the atoms held where r²SCAN left them after a search in PBEsol, and corrected for its size", "program": "VASP 6.6.1, with our DFT code for the band gap and the permittivities, and pydefect 0.10.1 for the correction", "known_error": "Seven anion vacancies' levels were 0.2 eV from measured ones on average."}, "notes": ["VASP then ran DD-RSH-CAM on four of the defect's structures and on the perfect cell, with the atoms held. Those are the states that were stable in r²SCAN or might become so, and the hybrid hasn't tested any other charge. The valence-band top is the perfect cell's highest level, moved by r²SCAN's step from its k-point to the true top, and the gap of 3.8 eV is DD-RSH-CAM's by our DFT code. These values leave out spin–orbit coupling, which hardly changes the ground state's gap. DD-RSH-CAM's share of exact exchange falls from 100% at short range to 17% at long range, which is the inverse of the crystal's electronic permittivity, and is half way between at 0.4 Å. Where a band edge is made of d levels whose shell isn't full, DD-RSH-CAM's gap can be far too wide: by 1 to 3 eV in the monoxides from MnO to NiO (Liu et al., 2020, J. Phys.: Condens. Matter 32, 015502). In our tests it is 0.7 eV too wide in TiO₂, whose shell is empty, and in LiCoO₂, whose cobalt has no moment, it is 6.5 eV where HSE06 gives 4.2."], "caution": "Some of these results are doubtful; see the notes after them.", "structure": {"cell": {"a": 6.668, "b": 7.623, "c": 16.656, "alpha": 103.24, "beta": 94.14, "gamma": 89.88}, "sites": [["Bi", "1a", 0, 0, 0], ["Bi", "1a", 0.0015, 0.4763, 0.9748], ["Bi", "1a", 0.1232, 0.5371, 0.6171], ["Bi", "1a", 0.1406, 0.034, 0.585], ["Bi", "1a", 0.2925, 0.9032, 0.7952], ["Bi", "1a", 0.3558, 0.3866, 0.7932], ["Bi", "1a", 0.4653, 0.7543, 0.0148], ["Bi", "1a", 0.4717, 0.2506, 0.0156], ["Bi", "1a", 0.6207, 0.8027, 0.6151], ["Bi", "1a", 0.6341, 0.2884, 0.5858], ["Bi", "1a", 0.6558, 0.0942, 0.1995], ["Bi", "1a", 0.7116, 0.5876, 0.1878], ["Bi", "1a", 0.9094, 0.7052, 0.4107], ["Bi", "1a", 0.9807, 0.2176, 0.4032], ["Nb", "1a", 0.1827, 0.8373, 0.1869], ["Nb", "1a", 0.1871, 0.3336, 0.1899], ["Nb", "1a", 0.4289, 0.4612, 0.4153], ["Nb", "1a", 0.4283, 0.9552, 0.409], ["Nb", "1a", 0.828, 0.6408, 0.7931], ["Nb", "1a", 0.832, 0.1337, 0.7889], ["O", "1a", 0.1171, 0.5028, 0.4337], ["O", "1a", 0.1224, 0.9274, 0.4429], ["O", "1a", 0.1278, 0.5774, 0.7581], ["O", "1a", 0.1327, 0.1736, 0.7752], ["O", "1a", 0.1322, 0.5953, 0.1989], ["O", "1a", 0.1592, 0.312, 0.0578], ["O", "1a", 0.1628, 0.7367, 0.0595], ["O", "1a", 0.2405, 0.0745, 0.1568], ["O", "1a", 0.2865, 0.8257, 0.6622], ["O", "1a", 0.3016, 0.9282, 0.2965], ["O", "1a", 0.3054, 0.9779, 0.9635], ["O", "1a", 0.3088, 0.3613, 0.2959], ["O", "1a", 0.3125, 0.4678, 0.9316], ["O", "1a", 0.3326, 0.3179, 0.644], ["O", "1a", 0.3511, 0.217, 0.4355], ["O", "1a", 0.4593, 0.9723, 0.5348], ["O", "1a", 0.4656, 0.6941, 0.39], ["O", "1a", 0.4696, 0.562, 0.5333], ["O", "1a", 0.4891, 0.3628, 0.1545], ["O", "1a", 0.4911, 0.7858, 0.1557], ["O", "1a", 0.5519, 0.0939, 0.8005], ["O", "1a", 0.5569, 0.6995, 0.7945], ["O", "1a", 0.6403, 0.0342, 0.0708], ["O", "1a", 0.6926, 1.0045, 0.3986], ["O", "1a", 0.6964, 0.3936, 0.3994], ["O", "1a", 0.7347, 0.5231, 0.0625], ["O", "1a", 0.7759, 0.1363, 0.6702], ["O", "1a", 0.7879, 0.5348, 0.6638], ["O", "1a", 0.8018, 0.4079, 0.8187], ["O", "1a", 0.8816, 0.7772, 0.5374], ["O", "1a", 0.8963, 0.8797, 0.7609], ["O", "1a", 0.9068, 0.1592, 0.9102], ["O", "1a", 0.9094, 0.8968, 0.1963], ["O", "1a", 0.9101, 0.2941, 0.2004], ["O", "1a", 0.9254, 0.7499, 0.9043], ["O", "1a", 0.9693, 0.2602, 0.5312]], "relaxed_in": "r²SCAN", "starting_structure": "a guess, made by putting other elements into another crystal's structure, and relaxing or resizing it with learned potentials"}, "values": {"host_band_gap_eV": 3.84, "stable_charges": [2, 0], "further_charges_may_be_stable": true, "transition_levels": [{"charges": "+2/0", "above_valence_band_eV": 3.01, "below_conduction_band_eV": 0.83}]}, "ground_state": {"method": "r²SCAN", "program": "our DFT code", "energy_above_hull_meV_per_atom": 1, "magnetic_order": "none"}, "notes_on_the_results": {"notes": ["Charges from +2 to 0 were calculated, in a supercell of 112 atoms whose images lie 10.1 Å apart. There, at one mean-value k-point, away from Γ, VASP relaxed nine defect structures with PBEsol, and then, with r²SCAN, the best at each charge that the defect held. A relaxation stops, often at its first step in the second functional, once it is predicted to gain under 4 meV more in the first or 8 meV in the second, and that gain is counted. One that runs out of steps may have up to 50 meV left. The size correction (after Kumagai and Oba) uses a static permittivity of 44 to 188 by axis. Of three sites it is on the one that is lowest at a charge of +2, by 0.25 and 1.40 eV in PBEsol. Its other charges were started only there, and on another site its levels may differ. Of the 36 sites that O has, only three were calculated.", "As the Fermi level rises through the gap, the defect's charge goes from +2 to 0. (+2/0) lies 3.01 eV above the valence-band top and 0.83 eV below the conduction-band bottom. It takes more than one electron at once, but there the charge +1 lies 0.02 eV higher, so near that a negative U isn't shown. No negative state was found to be stable in the gap.", "Counting from the valence-band top, the study from r²SCAN's energies, in HSE06's gap of 3.3 eV, has (+2/0) at 2.55 eV. That puts (+2/0) 0.70 eV below HSE06's conduction-band bottom.", "At a charge of +2, its 4 nearest Bi (at first 2.24 to 2.58 Å away) move about 0.05 Å outwards. At a charge of 0, its 4 nearest Bi (at first 2.24 to 2.58 Å away) move by up to 0.2 Å inwards.", "No run was made at a negative charge, since the search stops where PBEsol shows no level of the defect's own for more electrons, so such a state isn't ruled out.", "The remaining notes are on the crystal's structure and ground state.", "Without spin–orbit coupling, a wide gap in r²SCAN of an oxide of Bi is typically within about 10% of the measured edge of absorption."]}, "run_times": {"this_property": ["Our DFT code, r²SCAN DFPT permittivity and Born charges with their ground state (56 atoms, 24 k-points, further k-points of its own for the field's response): 3.7 min on 16 vCPUs (AMD EPYC).", "Our DFT code, RPA@r²SCAN dielectric matrix at one q-point with its ground state (56 atoms, 2 k-points, 3,428 empty bands, 100 eV screening cutoff): 7.5 min on 16 vCPUs (AMD EPYC).", "Our DFT code, DD-RSH-CAM single point (56 atoms, 12 k-points): 19 min on 32 vCPUs (AMD EPYC).", "Our DFT code, DD-RSH-CAM's screened stand-in single point with band energies (56 atoms, 12 k-points, bands at 2 k-points): 13 min on 32 vCPUs (AMD EPYC).", "Our DFT code, r²SCAN single point (56 atoms, 12 k-points): 19 s on 16 vCPUs (AMD EPYC).", "Our DFT code, HSE06 single point with band energies (56 atoms, 12 k-points, bands at 2 k-points): 11 min on 32 vCPUs (AMD EPYC).", "Our DFT code, r²SCAN single point with band energies (56 atoms, 32 k-points, bands at 4 k-points): 67 s on 16 vCPUs (Intel Xeon).", "Our DFT code, r²SCAN DFPT Γ-point phonons, permittivity and Born charges with their ground state (56 atoms, 24 k-points, further k-points of its own for the field's response): 92 min on 16 vCPUs (AMD EPYC).", "pydefect, finite-size charge corrections, 15 runs: 2 to 18 s each on 4 vCPUs, summing to 73 s.", "Its runs, timed or not, include those on the perfect crystal, and the semilocal search for the defect's structures."]}}